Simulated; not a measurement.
{"formula": "C2H9N4NaO3S", "space_group": "P-1", "property": "Bader charges", "method": {"name": "r²SCAN+rVV10, with Bader's analysis of the density", "program": "our DFT code", "known_error": "In our tests on over 100 crystals, our DFT code's and VASP's mean charges of an element differed by 0.01 e in the median, and by about 0.3 e at most, in perchlorates, where our DFT code's match a calculation with all the electrons."}, "notes": ["Sites are numbered by element in the order of the structure's list, and are given only where an element's atoms differ by 0.05 e or more.", "A Bader charge is not an oxidation state: in a salt it's usually smaller, and in an alloy it also counts how the atoms share the space.", "Our own script averages the atoms' charges, and gives any maximum of the density on a bond between two like atoms of a non-metal or metalloid to those atoms.", "The remaining notes are on the crystal's structure and ground state.", "The gap in r²SCAN+rVV10 is typically 20 to 30% too narrow, by our tests."], "structure": {"cell": {"a": 6.281, "b": 6.847, "c": 9.462, "alpha": 104.78, "beta": 95.85, "gamma": 97.24}, "sites": [["Na", "2i", 0.2335, 0.3918, 0.0243], ["C", "2i", 0.2591, 0.6594, 0.5324], ["C", "2i", 0.3096, 0.0354, 0.6666], ["O", "2i", 0.1056, 0.2652, 0.2092], ["O", "2i", 0.1254, 0.7196, 0.114], ["O", "2i", 0.4021, 0.5498, 0.857], ["N", "2i", 0.218, 0.9423, 0.4253], ["N", "2i", 0.2388, 0.139, 0.4722], ["N", "2i", 0.2626, 0.8742, 0.5442], ["N", "2i", 0.2952, 0.203, 0.6191], ["H", "2i", -0.0311, 0.1713, 0.1764], ["H", "2i", 0.1314, 0.7794, 0.2198], ["H", "2i", 0.1419, 0.6101, 0.5987], ["H", "2i", 0.1698, 0.2273, 0.2945], ["H", "2i", 0.2143, 0.5755, 0.4167], ["H", "2i", 0.2494, 0.8015, 0.0922], ["H", "2i", 0.3617, 0.4444, 0.7622], ["H", "2i", 0.3825, 0.6801, 0.8378], ["H", "2i", 0.4198, 0.6354, 0.573], ["S", "2i", 0.371, 0.0199, 0.8425]], "relaxed_in": "r²SCAN+rVV10", "starting_structure": "a measured one from the Crystallography Open Database"}, "values": {"mean_charges_e": {"Na": 0.89, "C": 0.52, "O": -1.26, "N": -0.46, "H": 0.43, "S": -0.18}, "charges_of_unlike_sites_e": {"C1": 0.32, "C2": 0.72, "N1": -0.13, "N2": -0.14, "N3": -0.86, "N4": -0.72, "H1": 0.58, "H2": 0.61, "H3": 0.08, "H4": 0.61, "H5": 0.1, "H6": 0.59, "H7": 0.62, "H8": 0.59, "H9": 0.07}, "mean_basin_volumes_Å3": {"Na": 8.6, "C": 8.2, "O": 20.2, "N": 11.7, "H": 3.5, "S": 29.3}}, "ground_state": {"method": "r²SCAN+rVV10", "program": "our DFT code", "energy_above_hull_meV_per_atom": 165, "magnetic_order": "none"}, "notes_on_the_results": {"notes": ["The remaining notes are on the crystal's structure and ground state.", "Its volume ends 7% smaller than in the measured structure from which it began. The calculation leaves out thermal and zero-point expansion."]}, "run_times": {"this_property": ["Our DFT code, r²SCAN+rVV10 single point with Bader charges (40 atoms, 120 k-points): 23 s on 16 vCPUs (AMD EPYC)."]}}